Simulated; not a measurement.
{"formula": "Li3Fe2(PO4)3", "space_group": "R-3", "property": "electric field gradients and quadrupole couplings", "method": {"name": "r²SCAN+U (U = 2.5 eV on Fe)", "program": "dft", "known_error": "In our tests on 74 crystals, none a known magnet or with a U, 83 quadrupole couplings lay typically 10% from the measured ones, but small ones can be far off, and in four salts with nearly degenerate d orbitals Fe's Mössbauer splittings were mostly 1.6 to 3 times too large."}, "notes": ["The gradients are for atoms at rest. Vzz is the tensor's principal value of largest size. A coupling is the size of eQVzz/h, for the isotope's tabulated quadrupole moment Q (Stone, IAEA, INDC(NDS)-0833, 2021). A site's number counts its element's sites in the structure's order.", "The gradients are those of the magnetic state, whose order, uneven filling of the orbitals or slight distortion can give a site a gradient or an asymmetry that the structure's symmetry forbids. Where it makes a site's atoms differ, the largest is given. An NQR line leaves out the hyperfine field of that order, which would split it.", "The remaining notes are on the crystal's structure and ground state.", "A real form can lie above another if it is made at high pressure or temperature. DFT can also misrank two forms, as r²SCAN puts rutile above anatase, and hcp Co above bcc.", "In our tests on oxides, the gap in r²SCAN with a U missed measured ones by 0.5 eV on average, and was about as often too wide as too narrow.", "r²SCAN+U can choose the wrong magnetic order, or give one to a crystal that really has none."], "caution": "Some of these results are doubtful; see the notes after them.", "values": {"sites": {"Li": {"Vzz_1e21_V_per_m2": -0.173, "asymmetry": 0.84, "Vzz_axis": "towards a neighbouring O", "isotope": "7Li", "quadrupole_coupling_size_MHz": 0.167, "highest_NQR_line_MHz": 0.093}, "Fe1": {"Vzz_1e21_V_per_m2": 1.46, "asymmetry": 0.0}, "Fe2": {"Vzz_1e21_V_per_m2": -0.51, "asymmetry": 0.0}, "P": {"Vzz_1e21_V_per_m2": 1.89, "asymmetry": 0.91}, "O1": {"Vzz_1e21_V_per_m2": 10.2, "asymmetry": 0.11, "isotope": "17O", "quadrupole_coupling_size_MHz": 6.3, "highest_NQR_line_MHz": 1.89}, "O2": {"Vzz_1e21_V_per_m2": 9.04, "asymmetry": 0.52, "isotope": "17O", "quadrupole_coupling_size_MHz": 5.6, "highest_NQR_line_MHz": 1.6}, "O3": {"Vzz_1e21_V_per_m2": 8.76, "asymmetry": 0.27, "isotope": "17O", "quadrupole_coupling_size_MHz": 5.42, "highest_NQR_line_MHz": 1.6}, "O4": {"Vzz_1e21_V_per_m2": 9.86, "asymmetry": 0.34, "isotope": "17O", "quadrupole_coupling_size_MHz": 6.1, "highest_NQR_line_MHz": 1.79}}}, "structure": {"cell": {"a": 8.336, "c": 22.517}, "sites": [["Li", "18f", 0.0206, 0.3825, 0.2147], ["Fe", "6c", 0, 0, 0.151], ["Fe", "6c", 0, 0, 0.3537], ["P", "18f", -0.0004, 0.7086, 0.25], ["O", "18f", 0.0031, 0.1981, 0.6932], ["O", "18f", 0.0506, 0.8362, 0.5882], ["O", "18f", 0.0927, 0.8545, 0.1986], ["O", "18f", 0.0973, 0.8655, 0.8974]], "relaxed_in": "r²SCAN+U (U = 2.5 eV on Fe)", "starting_structure": "a measured one from the Crystallography Open Database"}, "ground_state": {"method": "r²SCAN+U", "program": "dft", "energy_above_hull_meV_per_atom": 6, "magnetic_order": "ferrimagnetic"}, "notes_on_the_results": {"notes": ["Where the asymmetry is near 1, Vzz's sign and axis say little.", "The remaining notes are on the crystal's structure and ground state.", "The crystal lies 6 meV per atom above another structure of this formula, one from the Materials Project in space group P2_1/c.", "Its opposed Fe moments are equal, as in an antiferromagnet, and it counts as ferrimagnetic only because no symmetry relates their sites."]}, "run_times": {"this_property": ["r²SCAN+U single point with electric field gradients (40 atoms, 98 k-points, spin-polarised): 35 s on 16 vCPUs (AMD EPYC)."]}}